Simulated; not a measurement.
{"material": "Pm-3m FeRh(100) on Fm-3m Ir(100)", "family": "joints between two conductors", "design": {"substrate": "Ir", "film": "FeRh", "fit": 1}, "method": "One abrupt interface between two stoichiometric slabs in vacuum, at 0 K, with the film strained to the substrate. Indices are on the axes of each space group's standard setting. Each crystal was relaxed beforehand in r²SCAN+rVV10 in VASP. The learned potential PET-MAD ranked its faces and endings, and with D3 chose the arrangement, and but for magnetic metals and some other magnets set the film's thinning and inner displacements and each slab's far face, which DFT holds as they are. r²SCAN+rVV10 in our DFT code (PAW, 480 eV, dipole correction) relaxed up to 6 Å on each side of the interface, and the same atoms of each slab alone, for up to three pairs of endings. The values are those of the pair with the highest work of separation less the cost of its two cuts, which is the potential's less what the bare slabs gain in DFT. That pair's bare film is then compared, by its shape, with a table, made once beforehand, of the substrates that this library's calculations relaxed for the same cut of its face. Here the most like of them lies clearly above the lowest in a cell that tiles this one, of those with no more paired anions. So the film is also started from that lowest slab, strained to fit, and relaxed and run in the same way as the search's. It ends 0.12 J/m² lower, so the work of separation, the film's bare levels and the contact potential are that film's.", "check_against_measurements": {"summary": "The works were compared with published values for 30 pairs. The 6 pairs of solid elements, whose values rest on estimated surface energies, were 0.27 J/m² off (root mean square), but the 24 of a metal on a carbide, nitride or boride, mostly measured as liquid drops and then raised by 28% (the median by which the solid metals' calculated surface energies exceed their liquids' measured surface tensions), were 1.3 J/m² too high on average, and their differences hardly beat predicting none (1.15 against 1.26 J/m²). The work functions of 41 faces, nearly all of elements, were 0.31 eV off, and 0.11 eV too low on average. Works between other compounds, and the distance, are unchecked. About a fifth of the library was added after this comparison: most of its magnets, ordered alloys and semimetals, every crystal of over 24 atoms, and those with Pr, Nd or a noble gas.", "properties": {"work of separation": {"bar": "missed, with an error in a change of 1.18 J/m², against a bar of 0.45 and 1.44 for predicting no change", "least_change_taken_as_resolved": "1.45 J/m²"}, "contact potential": {"bar": "missed, with an error in a change of 0.41 eV, against a bar of 0.30 and 0.82 for predicting no change", "least_change_taken_as_resolved": "0.45 eV"}}}, "warnings": ["r²SCAN often makes a magnetic metal's moments too large, as it may FeRh's.", "Nothing tests how far the two crystals would react in time, or whether this interface could be grown. Other faces, endings or oxygen contents can give very different values."], "caution": "Some of these results are doubtful; see the notes after them.", "substrate": {"formula": "Ir", "space_group": "Fm-3m", "lattice_lengths_A": [3.833, 3.833, 3.833], "face": "(100)", "cells_in_the_ending": 1, "outer_planes_before_relaxing": "Ir, Ir at 1.9 Å", "bare_work_function_eV": 5.74}, "film": {"formula": "FeRh", "space_group": "Pm-3m", "lattice_lengths_A": [2.984, 2.984, 2.984], "face": "(100)", "cells_in_the_ending": 1, "outer_planes_before_relaxing": "Fe, Rh at 1.5 Å, Fe at 3.0 Å", "on_the_relaxed_bare_face": "each element's outermost atom lies at a depth of 0.0 Å for Fe and 1.4 Å for Rh", "note": "The lattice lengths are the unstrained crystal's, and the bare levels the strained film's.", "bare_work_function_eV": 3.63}, "fit": "4 cells of FeRh(100) on 5 of Ir(100), with [001] along [01-3], in 36.7 Å² and 67 atoms; the film is strained by +1.5% and +1.5% in the plane and −1.7% along its normal", "values": {"work_of_separation_J_per_m2": 5.03, "shortest_distance_across_A": 2.41, "contact_potential_eV": -2.11}, "standard_errors": {}, "definitions": {"work_of_separation_J_per_m2": "The energy to part the interface into two relaxed slabs, with the film still strained.", "shortest_distance_across_A": "The shortest distance between an atom of the substrate and one of the film.", "contact_potential_eV": "The film's work function less the substrate's, on the bare faces that join."}, "search": ["the learned potential PET-MAD, with D3's dispersion, relaxed 32 placings of 2 pairs of endings, and has a work of separation of 6.99 J/m² for this one, against its own bare slabs", "FeRh ends, before relaxing and in one cell of its face, in Fe, Rh at 1.5 Å, Fe at 3.0 Å", "the potential has no spin, and was given V in place of Fe", "in the search, magnetic FeRh kept its bulk's structure throughout"], "other_endings": [], "bonding": "shortest distance across 2.41 Å (Fe–Ir, the film's atom first); contacts within 1.17 times their covalent radii and 0.7 Å of both atoms' shortest: Fe–Ir 35.4 per nm² at 2.41–3.11 Å, Rh–Ir 2.7 per nm² at 3.10 Å", "magnetism": ["bulk FeRh is ferromagnetic, with 3.4 µB on Fe and 1.1 µB on Rh and 4.4 µB for each formula unit, which came lowest from 4 collinear starts in VASP's r²SCAN before it was relaxed, by 55 meV for each magnetic atom; longer and non-collinear orders weren't tried, and the real crystal's may differ", "in our DFT code's spheres, which differ from VASP's, its magnetic atoms nearest the interface have 3.3 µB on Fe, against 3.3 µB on Fe at the bare face; inside the slab they have 3.5 µB on Fe", "with spins started as in the bulk, the joined cell has 72.8 µB, and its parts 71.2"], "moments_of_the_structures_atoms_bohr_magnetons": [0.03, 0.01, 0.0, 0.02, -0.03, -0.06, 0.22, 0.03, 0.01, 0.0, 0.02, -0.02, -0.06, 0.22, 0.03, 0.01, 0.0, 0.03, -0.03, 0.02, 0.22, 0.03, 0.01, 0.0, 0.02, -0.03, -0.06, 0.22, 0.02, 0.01, -0.0, 0.02, 0.02, -0.06, 0.48, 1.15, 3.47, 1.12, 3.46, 1.11, 3.43, 0.96, 3.33, 1.16, 3.47, 1.13, 3.46, 1.12, 3.43, 1.09, 3.33, 1.16, 3.47, 1.13, 3.46, 1.13, 3.43, 1.05, 3.33, 1.15, 3.47, 1.12, 3.46, 1.11, 3.43, 0.96, 3.33], "structure": {"cell_A": [[2.71, 5.42, 0.0], [-5.42, 2.71, 0.0], [0.0, 0.0, 38.4]], "symbols": "Ir Ir Ir Ir Ir Ir Ir Ir Ir Ir Ir Ir Ir Ir Ir Ir Ir Ir Ir Ir Ir Ir Ir Ir Ir Ir Ir Ir Ir Ir Ir Ir Ir Ir Ir Rh Fe Rh Fe Rh Fe Rh Fe Rh Fe Rh Fe Rh Fe Rh Fe Rh Fe Rh Fe Rh Fe Rh Fe Rh Fe Rh Fe Rh Fe Rh Fe", "substrate_atoms": 35, "positions_from_the_learned_potential_A": [[-2.7, 2.7, 7.35], [-1.35, 4.06, 9.17], [-2.71, 2.71, 11.1], [-1.36, 4.07, 13.03], [-2.7, 2.72, 14.96], [-1.33, 4.11, 16.86], [-2.67, 2.72, 18.72], [-2.7, 5.41, 7.35], [-1.35, 6.77, 9.17], [-2.71, 5.42, 11.1], [-1.36, 6.78, 13.03], [-2.72, 5.43, 14.96], [-1.31, 6.75, 16.86], [-2.71, 5.46, 18.73], [-2.7, 8.12, 7.35], [-4.06, 4.06, 9.17], [-2.71, 8.13, 11.1], [-4.07, 4.07, 13.03], [-2.7, 8.12, 14.96], [-4.07, 4.07, 16.87], [-2.71, 8.1, 18.72], [0.01, 2.7, 7.35], [1.36, 4.06, 9.17], [0.0, 2.71, 11.1], [1.36, 4.07, 13.03], [-0.01, 2.7, 14.96], [1.31, 4.09, 16.86], [-0.03, 2.71, 18.73], [0.01, 5.41, 7.35], [-1.35, 1.35, 9.17], [0.0, 5.42, 11.1], [-1.36, 1.36, 13.03], [0.0, 5.42, 14.91], [-1.38, 1.31, 16.85], [0.01, 5.43, 19.28], [-1.34, 2.71, 31.05], [-3.37, 2.03, 29.58], [-1.34, 2.71, 28.12], [-3.37, 2.03, 26.65], [-1.34, 2.71, 25.18], [-3.37, 2.03, 23.72], [-1.34, 2.71, 22.25], [-3.37, 2.03, 20.78], [0.02, 5.42, 31.05], [-2.02, 4.74, 29.58], [0.02, 5.42, 28.12], [-2.02, 4.74, 26.65], [0.02, 5.42, 25.18], [-2.02, 4.74, 23.72], [0.02, 5.42, 22.25], [-2.02, 4.74, 20.78], [-4.05, 4.06, 31.05], [-0.66, 0.67, 29.58], [-4.05, 4.06, 28.12], [-0.66, 0.67, 26.65], [-4.05, 4.06, 25.18], [-0.66, 0.67, 23.72], [-4.05, 4.06, 22.25], [-0.66, 0.67, 20.78], [-2.69, 6.77, 31.05], [0.69, 3.38, 29.58], [-2.69, 6.77, 28.12], [0.69, 3.38, 26.65], [-2.69, 6.77, 25.18], [0.69, 3.38, 23.72], [-2.69, 6.77, 22.25], [0.69, 3.38, 20.78]], "relaxed_positions_A": [[-2.7, 2.7, 7.35], [-1.35, 4.06, 9.17], [-2.71, 2.71, 11.1], [-1.36, 4.07, 13.03], [-2.71, 2.72, 14.96], [-1.33, 4.09, 16.86], [-2.67, 2.73, 18.71], [-2.7, 5.41, 7.35], [-1.35, 6.77, 9.17], [-2.71, 5.42, 11.1], [-1.36, 6.78, 13.03], [-2.72, 5.42, 14.96], [-1.33, 6.75, 16.86], [-2.73, 5.46, 18.71], [-2.7, 8.12, 7.35], [-4.06, 4.06, 9.17], [-2.71, 8.13, 11.1], [-4.07, 4.07, 13.03], [-2.7, 8.13, 14.96], [-4.07, 4.06, 16.88], [-2.69, 8.09, 18.71], [0.01, 2.7, 7.35], [1.36, 4.06, 9.17], [0.0, 2.71, 11.1], [1.36, 4.07, 13.03], [0.0, 2.7, 14.96], [1.33, 4.09, 16.86], [-0.04, 2.69, 18.71], [0.01, 5.41, 7.35], [-1.35, 1.35, 9.17], [0.0, 5.42, 11.1], [-1.36, 1.36, 13.03], [0.0, 5.42, 14.93], [-1.38, 1.33, 16.86], [0.0, 5.42, 19.1], [-1.35, 2.71, 31.1], [-3.38, 2.03, 29.63], [-1.35, 2.71, 28.16], [-3.38, 2.03, 26.7], [-1.35, 2.71, 25.25], [-3.37, 2.02, 23.72], [-1.36, 2.7, 22.42], [-3.83, 1.88, 20.64], [0.01, 5.42, 31.1], [-2.03, 4.74, 29.63], [0.01, 5.42, 28.16], [-2.03, 4.74, 26.7], [0.0, 5.41, 25.21], [-2.03, 4.76, 23.72], [0.01, 5.42, 22.2], [-1.88, 4.28, 20.64], [-4.06, 4.06, 31.1], [-0.67, 0.67, 29.63], [-4.06, 4.06, 28.16], [-0.67, 0.67, 26.7], [-4.06, 4.06, 25.21], [-0.67, 0.66, 23.72], [-4.06, 4.06, 22.24], [-0.81, 1.12, 20.65], [-2.7, 6.77, 31.1], [0.68, 3.38, 29.63], [-2.7, 6.77, 28.16], [0.68, 3.38, 26.7], [-2.71, 6.77, 25.25], [0.67, 3.38, 23.72], [-2.71, 6.78, 22.42], [1.13, 3.53, 20.64]], "largest_force_eV_per_A": 0.068}, "notes_on_the_results": {"warnings": ["Real FeRh is ferromagnetic only above about 370 K, and an antiferromagnet below that (Barton et al., Sci. Rep. 7, 44397).", "The joined cell is the search's own, and wasn't started again from the lower bare film, so it may not be the lowest. A lower one would have a higher work, and could have another line-up and dipole.", "The comparison with measurements had each search's own bare slabs and joined cell, so it doesn't test a work that is found this way."]}, "run_times": ["structure search with the learned potential PET-MAD and D3 (67 atoms): 78 s on 16 vCPUs (AMD EPYC).", "r²SCAN+rVV10 relaxation of a slab in our DFT code, 3 runs (32 to 67 atoms): 29 to 1,920 s each on 16 vCPUs (AMD EPYC, Intel Xeon).", "r²SCAN+rVV10 single point of a slab in our DFT code (67 atoms): 202 s on 60 vCPUs (Intel Xeon).", "r²SCAN+rVV10 single point of a slab in our DFT code, 2 runs (32 to 35 atoms): 40 to 109 s each on 16 vCPUs (AMD EPYC).", "r²SCAN+rVV10 relaxation of the film that starts from the table's slab in our DFT code (32 atoms): 202 s on 16 vCPUs (Intel Xeon).", "r²SCAN+rVV10 single point of the film that starts from the table's slab in our DFT code (32 atoms): 146 s on 16 vCPUs (Intel Xeon)."]}